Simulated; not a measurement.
{"what": "The least recoil energy that knocks TiCl off a surface, as in sputtering and in the ion step of plasma atomic layer etching", "surface": "bare TiN(100), then modified (added Cl: 1 in the cell, or 1.4 per nm²)", "kick": "It's given to the group TiCl, led by its Ti, along the outward normal. All its atoms get the same velocity, whereas a real collision usually hits one. Of a recoil of the Ti alone, only 57% would be the motion of the group as a whole, so its threshold could be quite different.", "series": "Other records change the material, its ending, the modifier, its coverage, the kicked atoms or the angle.", "method": "Born–Oppenheimer molecular dynamics in plane-wave PAW DFT, with r²SCAN in VASP, a cutoff of 400 eV and no dipole correction. It has a shifted 2×2 mesh, Gaussian smearing of 0.2 eV, whose free energy it follows, and the PAW files Cl, N and Ti_pv.", "search": "The kicked atoms are given one common velocity, and the rest start still, at 0 K. Velocity Verlet moves them on VASP's forces, with no thermostat and a time step that keeps each move under about 0.1 Å. As bonds stretch, the electrons are solved again from spin-polarised starts, and a lower state is taken. A trial near the threshold then goes back to about where that state became the lower. The energy that it still gains is added to the outward motion of the kicked atoms and their ligands. A trial ends once the leading atom has turned back, or has come clear, with whatever it carries, by 2.5 Å more than the covalent radii's sum and at least 4 Å, or by 0.8 Å less once it's over the whole slab and pulled by under 0.2 eV/Å. One that does neither in 1.6 ps or 700 steps, or that nears the slab's next image, counts as not leaving. One that is clear counts as leaving if it has energy to spare. That is its kinetic energy along the normal, less the binding that remains and the numerical drift of the total energy, of which a hot molecule, or one with atoms that weren't kicked, is charged only its rise's share. The binding comes from the slab and the fragment calculated apart, each neutral and as it stands. Kicks are tried until one that takes it off and one that doesn't lie within 6%. That assumes that a stronger kick never does less, which can fail where the atom runs into others or can take them with it. Where that seemed likely, a weaker kick was tried too.", "limits": "This is one site and one direction, and counts only the first flight. What leaves is taken to be neutral, and the electrons stay in their lowest state that was found. Their total spin is free to change, which a real flight may be too quick for, and would then cost more. There are no vibrations, which would spread the threshold, and no spin–orbit coupling, which would lower it for a heavy open-shell atom. It isn't the ion energy at which sputtering begins, since an ion passes on only part of its energy, and that has to be turned outwards.", "check_against_measurements": "Three thresholds in r²SCAN were checked against electron-beam damage. A threshold's largest part is the energy to free an atom, which was checked by 24 elements' cohesive energies, without zero-point or spin–orbit terms. In r²SCAN those are a mean of 0.36 eV (6%) off, and the differences between elements 0.51 eV (25%), of which 94% have the right sign. The three thresholds meet the marks that were set beforehand, and those differences miss theirs, of 20%. Neither check has a surface of this sort, so it's unchecked.", "slab": "Ti₃₂ClN₃₂, over 71 Å². The slab was cut from the bulk crystal, with 4 atomic layers. The lowest 2 are held at the bulk's places. The modified layer is the lowest, in r²SCAN+rVV10 in our DFT code, of those that learned potentials proposed after 5,661 trial structures. A plasma leaves a layer that is less ordered, and often thicker. Its lattice is r²SCAN+rVV10's, from our DFT code. Its free atoms were relaxed in r²SCAN in VASP, to a largest force of 0.03 eV/Å.", "threshold_in_r²SCAN": {"eV": 8.51, "between_eV": [8.283, 8.739], "found": "as the middle of those two kicks, to within 2.7%", "the_Ti_leaves_just_above_it_as": "TiCl", "ratio_to_the_frozen_removal_energy": 1.03}, "the_kicked_atoms": {"about": "In r²SCAN, before the kick. Bonds are judged by distance, up to 1.25 times the covalent radii's sum, but none is counted between a compound's cations, and only one for an H on a non-metal. Bader's charges scatter by about 0.1 e between like atoms.", "kicked_mass_Da": 83.3, "depth_of_the_Ti_under_the_highest_atom_Å": 2.35, "bonds_to_the_rest_Å": {"Ti–N": [2.13, 2.13, 2.13, 2.13, 2.25]}, "bonds_within_the_group_Å": {"Ti–Cl": [2.35]}, "Bader_charges_e": {"the_kicked_Ti": 1.89, "the_whole_group": 1.18, "mean_of_the_atoms_that_hold_it": {"N": -1.71}}}, "frozen_removal_energy": {"about": "The energy to take the kicked atoms far away with every atom frozen, theirs and the slab's, as single points on the r²SCAN structure. The slab and the free atoms are each neutral, and each the lowest that a few starting spins led to. The other methods start from r²SCAN's electronic states, and only rVV10 has long-range dispersion. Nothing relaxes, so it's more than a desorption energy.", "eV": {"r²SCAN": 8.26, "r²SCAN+rVV10": 8.66, "PBEsol": 9.4, "RPBE": 7.53}, "the_methods": "agree that it costs energy", "spread_eV": 1.87, "spread_%_of_r²SCAN's": 22.6, "moments_in_r²SCAN_μB": {"free TiCl": 3, "the slab that is left": 0.02}}, "trials_in_r²SCAN": [{"kick_eV": 8.283, "outcome": "the Ti turned back", "after_fs": 374, "steps_calculated": 139, "highest_rise_of_the_group's_centre_Å": 3.63, "gained_by_changes_of_spin_state_eV": 0.01, "drift_of_the_total_energy_%_of_the_kick": -1.2}, {"kick_eV": 8.739, "outcome": "TiCl leaves", "after_fs": 213, "steps_calculated": 90, "highest_rise_of_the_group's_centre_Å": 4.1, "kinetic_energy_along_the_normal_eV": 0.33, "binding_that_remains_eV": 0.23, "spare_eV": 0.16, "gained_by_changes_of_spin_state_eV": 0.05, "drift_of_the_total_energy_%_of_the_kick": -0.6}, {"kick_eV": 9.398, "outcome": "TiCl leaves", "after_fs": 185, "steps_calculated": 73, "highest_rise_of_the_group's_centre_Å": 4.23, "kinetic_energy_along_the_normal_eV": 0.7, "binding_that_remains_eV": 0.17, "spare_eV": 0.79, "gained_by_changes_of_spin_state_eV": 0.02, "drift_of_the_total_energy_%_of_the_kick": -2.8}, {"kick_eV": 11.87, "outcome": "TiCl leaves", "after_fs": 108, "steps_calculated": 47, "highest_rise_of_the_group's_centre_Å": 3.89, "kinetic_energy_along_the_normal_eV": 3.24, "binding_that_remains_eV": 0.3, "spare_eV": 3.03, "gained_by_changes_of_spin_state_eV": 0.41, "drift_of_the_total_energy_%_of_the_kick": -0.8}], "the_slowest_flight_that_left": {"about": "In r²SCAN, after the kick of 8.739 eV. The rise, the kinetic energy and the pull are along the normal, for the centre of mass of the kicked atoms with any ligands that hung on them, less any that have broken away. Their moment is that within the PAW spheres, which hold only part of it.", "columns": ["fs", "rise_Å", "kinetic_energy_eV", "the_cell's_potential_energy_eV", "pull_back_eV_per_Å", "moment_μB"], "rows": [[13.2, 0.58, 7.73, 0.93, 2.93, 0.0], [24.17, 1.02, 6.15, 2.28, 4.06, 0.72], [38.94, 1.53, 4.07, 4.28, 3.96, 1.33], [58.43, 2.05, 2.3, 5.63, 2.64, 1.75], [80.88, 2.51, 1.45, 6.73, 1.44, 1.98], [111.76, 3.0, 0.87, 7.36, 0.81, 1.97], [153.86, 3.53, 0.53, 7.73, 0.55, 2.06], [201.58, 4.0, 0.35, 7.54, 0.22, 2.0]], "hardest_pull_eV_per_Å": 4.27, "at_a_rise_of_Å": 1.28, "as_TiCl_comes_clear": {"angle_from_the_normal_deg": 10, "kinetic_energy_of_its_sideways_motion_eV": 0.01, "kinetic_energy_of_its_rotation_and_vibration_eV": 0.09, "kinetic_energy_of_the_slab_eV": 0.76, "largest_move_of_an_atom_of_the_slab_Å": 0.11}}, "tests_of_the_method": {"The frozen removal energy in r²SCAN on a shifted 4×4 mesh": {"eV": 8.26, "difference_eV": 0.0, "difference_%": 0.0}}, "structure": {"about": "In Å, with atoms counted from 0.", "cell": [[8.449, 0.0, 0.0], [0.0, 8.449, 0.0], [0.0, 0.0, 22.8]], "symbols": ["Ti", "Ti", "Ti", "Ti", "Ti", "Ti", "Ti", "Ti", "N", "N", "N", "N", "N", "N", "N", "N", "Ti", "Ti", "Ti", "Ti", "Ti", "Ti", "Ti", "Ti", "N", "N", "N", "N", "N", "N", "N", "N", "Ti", "Ti", "Ti", "Ti", "Ti", "Ti", "Ti", "Ti", "N", "N", "N", "N", "N", "N", "N", "N", "Ti", "Ti", "Ti", "Ti", "Ti", "Ti", "Ti", "Ti", "N", "N", "N", "N", "N", "N", "N", "N", "Cl"], "positions": [[2.112, 4.224, 2.0], [4.224, 6.336, 2.0], [2.112, 0.0, 2.0], [4.224, 2.112, 2.0], [6.336, 4.224, 2.0], [0.0, 6.336, 2.0], [6.336, 0.0, 2.0], [0.0, 2.112, 2.0], [4.224, 4.224, 2.0], [6.336, 6.336, 2.0], [4.224, 0.0, 2.0], [6.336, 2.112, 2.0], [0.0, 4.224, 2.0], [2.112, 6.336, 2.0], [0.0, 0.0, 2.0], [2.112, 2.112, 2.0], [4.224, 4.224, 4.112], [6.336, 6.336, 4.112], [4.224, 0.0, 4.112], [6.336, 2.112, 4.112], [0.0, 4.224, 4.112], [2.112, 6.336, 4.112], [0.0, 0.0, 4.112], [2.112, 2.112, 4.112], [6.336, 4.224, 4.112], [0.0, 6.336, 4.112], [6.336, 0.0, 4.112], [0.0, 2.112, 4.112], [2.112, 4.224, 4.112], [4.224, 6.336, 4.112], [2.112, 0.0, 4.112], [4.224, 2.112, 4.112], [6.369, 4.224, 6.272], [0.0, 6.304, 6.272], [6.325, 0.0, 6.298], [0.0, 2.145, 6.272], [2.079, 4.224, 6.272], [4.224, 6.348, 6.298], [2.124, 0.0, 6.298], [4.224, 2.101, 6.298], [0.0, 4.224, 6.283], [2.113, 6.337, 6.261], [0.0, 0.0, 6.267], [2.113, 2.111, 6.261], [4.224, 4.224, 6.267], [6.336, 6.337, 6.261], [4.224, 0.0, 6.262], [6.336, 2.111, 6.261], [0.0, 4.224, 8.533], [2.107, 6.332, 8.305], [0.0, 0.0, 8.289], [2.108, 2.117, 8.305], [4.224, 4.224, 8.289], [6.341, 6.332, 8.305], [4.224, 0.0, 8.315], [6.341, 2.117, 8.305], [2.125, 4.224, 8.397], [4.224, 6.331, 8.455], [2.106, 0.0, 8.455], [4.224, 2.118, 8.455], [6.323, 4.224, 8.397], [0.0, 6.35, 8.397], [6.342, 0.0, 8.455], [0.0, 2.099, 8.397], [-0.001, 4.224, 10.884]], "held_atoms": [0, 1, 2, 3, 4, 5, 6, 7, 8, 9, 10, 11, 12, 13, 14, 15, 16, 17, 18, 19, 20, 21, 22, 23, 24, 25, 26, 27, 28, 29, 30, 31], "kicked_atoms": [48, 64], "direction_of_the_kick": [0, 0, 1], "moves_of_over_0.2_Å_by_the_end_of_the_trial_at_8.739_eV": {"Ti 48": [-0.3, 0.03, 4.19], "Cl 64": [0.02, 0.0, 3.98]}}, "run_times": ["r²SCAN relaxation in VASP (65 atoms): 1,573 s on 32 vCPUs (AMD EPYC).", "single point in VASP (r²SCAN), 7 runs (63 to 65 atoms): 203 to 951 s each on 32 vCPUs (AMD EPYC, Intel Xeon).", "single points of a free atom or molecule in VASP, in several spin states (r²SCAN), 4 runs (2 atoms): 214 to 527 s each on 16 vCPUs (AMD EPYC).", "a leg of a r²SCAN trajectory in VASP, 14 runs (65 atoms): 1,940 to 5,809 s each on 32 vCPUs (AMD EPYC, Intel Xeon).", "single points in VASP (r²SCAN, r²SCAN+rVV10, PBEsol, RPBE), 2 runs (63 to 65 atoms): 318 to 356 s each on 32 vCPUs (AMD EPYC).", "single points of a free atom or molecule in VASP, in several spin states (r²SCAN, r²SCAN+rVV10, PBEsol, RPBE) (2 atoms): 375 s on 16 vCPUs (Intel Xeon).", "r²SCAN single point in VASP, with Bader's charges by critic2 (65 atoms): 230 s on 32 vCPUs (AMD EPYC)."]}